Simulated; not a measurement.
{"step": "AlH3(N(CH3)3)* → AlH2(N(CH3)3)* + H*", "covered_by": "Cl*, 6 in the cell, or 6.0 a nm²", "face": "Rh(111)", "about": "Part of a network of reactions for the thermal atomic layer deposition of Rh on itself. The slab was cut from the crystal at rev-vdW-DF2's lattice (a = 3.811 Å), and is 6.6 Å thick, with its lowest 50% of atoms held. In rev-vdW-DF2's tests of this slab with Cl, CO and an adatom, a finer k-mesh than the energies' moved an energy of adsorption by up to 0.01 eV (0.6%), a wider cell (where the site was the same) by 0.04 eV (2.1%), and more held layers by 0.06 eV (3.0%), where the percentages are of those energies' mean size. The clean slab has no moment in rev-vdW-DF2, but r²SCAN+rVV10 has a magnetic state that is 3 meV an atom lower, which isn't used.", "method": "Plane-wave PAW DFT in our DFT code. rev-vdW-DF2 made the structures and vibrations, from starts that learned potentials proposed, and r²SCAN+rVV10, optB88-vdW and RPBE are single points on those structures. optB88-vdW is close kin to rev-vdW-DF2, so their agreement shows little. RPBE has no dispersion, so it binds large fragments too weakly, to the slab and to each other. A star marks what is adsorbed. Energies are electronic, with no zero-point energy unless they say so. PET-MAD ran with D3 dispersion. The slab is Rh64, with its lowest 32 atoms held, in a cell of 1.01 nm² by 25 Å, with a dipole correction. Its k-mesh is 2×2 shifted for structures and 3×3 shifted for energies, which are extrapolated from a Gaussian smearing of 0.2 eV. Each energy had a search for lower electronic states. rev-vdW-DF2's also tested for a magnet, and the other methods have spin only where it found one. In a bond or a structure the slab's atoms are marked (s) and the layer's (l), and z is from the slab's highest atom under the layer alone. Atoms count as bonded within 1.22 times the sum of their covalent radii plus 0.1 Å, and hollows of different stacking aren't told apart. Wavenumbers are with the slab held still, so by the reduced mass the stretch of a bond to one of its atoms is too low, by up to about half where that atom is much the lighter. The layer is held still too, so the stretch of a heavy atom's bond to one of its light atoms can be several times too low. The layer's copies are spectators, and whatever the equation names is added to them. Every structure has that same count, which stay whole on the slab but are arranged anew, and its energy is taken against the layer alone, as its own search arranged it, which needn't be the lowest way. What is added can squeeze the spectators into the rest of a small cell, which can cost more than on a wide face at this coverage. Only a metal atom that is added, bare or in a complex, may bond to spectators, and not if one of its ligands is their like. Any other bond to one counts as another species, and so as another step. Whether such a layer would form, or last at a process's temperature, isn't tested here. Each reactant and product is at its lowest found, in a cell of its own with the whole layer. But AlH3(N(CH3)3)* was sought by landing the free molecule, so a lower form may lie behind a barrier. A path may pass through such a form, and the values still count from the given one.", "the_layer_alone_in_rev-vdW-DF2": {"copies_by_their_bonds": {"Cl to 3 Rh": 4, "Cl to 2 Rh": 2}}, "search": "The learned potential PET-MAD began 18 scans and 40 guesses with the bonds half made, tried tops in 80 further arrangements of the spectators, and refined the lowest. DFT tried 2 of its lowest paths, and a lower one may exist. Moves between sites, of the spectators too, are taken to be faster than the step.", "known_errors": ["Against 15 barriers of small molecules on Ru, Rh, Ir and NiAl, derived from measurements (three are those of functionals that match molecular beams, one of them RPBE), the mean absolute error was 0.41 eV (46% of the mean size) in rev-vdW-DF2, 0.50 (55%) in r²SCAN+rVV10, 0.35 (39%) in optB88-vdW and 0.16 (18%) in RPBE. On average rev-vdW-DF2 put the 7 from the gas 0.56 eV (77%) too low, the 5 splittings on the surface 0.29 eV (31%) too low and the 3 recombinations 0.28 eV (22%) too high. In rev-vdW-DF2, 29 differences between them of over 0.2 eV (0.87 on average) were 58% off, and 86% had the right sign. So rev-vdW-DF2 missed our pass mark (0.2 eV and 25%, with differences under 50% off and 85% right in sign). RPBE met it. Trends between faces are barely tested. No measured case had a halogen, a precursor or a large ligand, or was on Mo or a silicide.", "In all 26 whole reactions that were checked against tabulated enthalpies (of metal halides, carbonyls and RuO₄), all four methods put the way from the gaseous precursor to the film too far uphill, by a mean 1.6 to 1.9 eV a molecule (47% to 57% of the mean size). Their spread doesn't show this error, and how it's shared among the steps is unknown.", "That check is of clean faces. Among spectators only two values were checked, water's binding among O on Ru and CO's barrier to burning among O on Rh (with 0.44 of a layer, against the measured 0.5), and the mean absolute error was 0.18 eV (20% of the mean size) in rev-vdW-DF2, 0.33 (37%) in r²SCAN+rVV10, 0.18 (21%) in optB88-vdW and 0.27 (30%) in RPBE. These are too few for a pass.", "A lower arrangement may exist. A fragment that is no step's reactant has seldom had such a start.", "Of 161 random states and tops on covered faces, a search twice as long from another seed found one lower by over 0.1 eV for 29 (18%), by 1.12 eV at most, and only a higher one for 25. It found one for 1 of the 2 that had none.", "In 14 random cases with no spin in the narrower cells, VASP's r²SCAN+rVV10 gave the saddles' heights over their two ends within 0.008 eV of this program's on average (1.0% of their mean size), and 0.04 eV at worst."], "outcome": "The top is a saddle that was converged on DFT's forces, with a negative curvature along its mode. DFT relaxations from its two sides gave the structures before and after it. Those could stop at 0.05 eV/Å, so either may be a shelf and no true minimum. The saddle's mode hardly changes the reacting Al–H distance, so it's mainly another motion, such as a turn, a slide or an approach to the slab.", "top_above_the_reactants_eV": {"covered": {"rev-vdW-DF2": 0.04, "r²SCAN+rVV10": 0.01, "optB88-vdW": 0.06, "RPBE": 0.07, "range": "0.06 eV, of values near zero (0.05 eV without RPBE)"}, "clean": {"rev-vdW-DF2": 0.04, "r²SCAN+rVV10": 0.06, "optB88-vdW": 0.05, "RPBE": 0.06}}, "top_above_the_free_molecule_eV": {"covered": {"rev-vdW-DF2": -3.46, "r²SCAN+rVV10": -4.02, "optB88-vdW": -3.44, "RPBE": -2.05, "range": "1.97 eV, 61% of their mean size (0.58 eV without RPBE)", "signs": "agree"}, "clean": {"rev-vdW-DF2": -3.98, "r²SCAN+rVV10": -4.59, "optB88-vdW": -3.78, "RPBE": -2.78}}, "rise_of_the_top_from_the_clean_face_eV": {"rev-vdW-DF2": 0.52, "r²SCAN+rVV10": 0.58, "optB88-vdW": 0.34, "RPBE": 0.73, "range": "0.39 eV, 72% of their mean size (0.24 eV without RPBE)", "signs": "agree"}, "entrance": "PET-MAD pressed the molecule through the layer onto the slab and lifted it off in several ways, and DFT relaxed only the highest point of the lowest one or two, with the height of its centre held and springs that keep its bonds from stretching far, which can raise it. A point whose layer then moved by over 0.8 Å is passed over, so the easiest way in may be lower. It lay 3.1 Å from the slab, and at -0.53 eV against the free molecule in rev-vdW-DF2. So no clear barrier over the gas was seen, but the potential may hide one further in. The layer moved by up to 0.3 Å in that relaxation, so a point further in may lie higher.", "rates": {"about": "By transition-state theory, at kT/h over the highest in free energy of the top and the two sides, with no tunnelling, diffusion or count of equivalent paths. Where two fragments meet, a constant is per site, and is to be multiplied by both coverages. The adsorbate's atoms vibrate harmonically on a rigid slab, with imaginary modes and those under 50 cm⁻¹ raised to that, which understates the entropy of what is loosely bound. They leave out the layer's own vibrations and the entropy of its arrangements. The products apart have no energy here, so no rise to them is counted.", "°C": [200, 300, 400], "forward": {"rev-vdW-DF2_zero_point_change_to_the_top_eV": -0.04, "rev-vdW-DF2_prefactor_over_the_top_at_300_°C_per_s": "2.2e+12", "log10_rate_constant_per_s": {"rev-vdW-DF2": [12.3, 12.3, 12.3], "r²SCAN+rVV10": [12.6, 12.6, 12.6], "optB88-vdW": [12.1, 12.2, 12.2], "RPBE": [12.0, 12.1, 12.1], "range": [0.6, 0.5, 0.5], "range_without_RPBE": [0.5, 0.4, 0.4]}}, "from_the_gas": {"about": "Of an ideal gas that is trapped at every collision, and then either leaves or takes this step, on 15 sites a nm². It assumes a free way to where the path begins, which may be a ready hole in the layer, so the real chance may be orders of magnitude lower.", "collisions_per_site_and_s_at_10_Pa": [8600.0, 7800.0, 7200.0], "log10_chance_per_collision_if_the_way_in_is_free": {"rev-vdW-DF2": [0.0, 0.0, 0.0], "r²SCAN+rVV10": [0.0, 0.0, 0.0], "optB88-vdW": [0.0, 0.0, 0.0], "RPBE": [0.0, 0.0, 0.0], "range": [0.0, 0.0, 0.0], "range_without_RPBE": [0.0, 0.0, 0.0]}}}, "in_rev-vdW-DF2": {"apart": {"AlH3(N(CH3)3)*": "Al to 3 Rh; H to 1 Rh (×3)", "H*": "H to 3 Rh"}, "along_the_path": {"before": {"eV_against_the_top_on_the_structures_mesh": -0.07, "parting_Al1–H17_Å": 1.89, "bonded": "Al to 3 Rh; H to 1 Rh (×3)"}, "top": {"eV_against_the_top_on_the_structures_mesh": 0.0, "parting_Al1–H17_Å": 1.91, "bonded": "Al to 3 Rh; H to 1 Rh (×3)"}, "after": {"eV_against_the_top_on_the_structures_mesh": -0.54, "parting_Al1–H17_Å": 4.21, "bonded": "Al to 3 Rh; H to 1 Rh (×2); H to 3 Rh; Al to a spectator's Cl"}}, "at_the_top": {"bonds_to_the_slab_Å": {"Al1–Rh(s)": [2.4, 2.4, 2.41], "H15–Rh(s)": [1.66], "H16–Rh(s)": [1.64], "H17–Rh(s)": [1.64]}, "own_bonds_Å": {"Al1–N6": 1.99, "C2–N6": 1.49, "N6–C7": 1.49, "N6–C11": 1.49, "Al1–H15": 1.88, "Al1–H16": 1.91, "Al1–H17": 1.91}, "bader_charge_e": 1.24, "bader_charges_e": {"Al1": 2.21, "C2": 0.27, "N6": -1.17, "C7": 0.27, "C11": 0.27}, "work_function_eV": {"the_layer_alone": 5.45, "with_it": 3.8}, "wavenumbers_cm-1": "47 67 82 155 159 161 238 269 272 291 296 380 388 399 405 411 414 559 738 756 790 803 966 971 1032 1086 1090 1216 1217 1232 1396 1399 1424 1426 1427 1437 1456 1457 1459 1671 1755 1764 2940 2941 2943 3021 3024 3025 3044 3049 3050", "to_the_nearest_spectators_Å": ["H5–Cl(l) 3.05", "H4–Cl(l) 3.71", "H15–Cl(l) 3.75"], "structure_Å": "Al1 0.00 0.00 1.80; C2 -0.05 -1.65 4.10; H3 -0.05 -1.79 5.19; H4 -0.95 -2.10 3.67; H5 0.83 -2.15 3.67; N6 0.00 -0.20 3.78; C7 1.24 0.40 4.35; H8 1.23 0.28 5.45; H9 2.12 -0.09 3.92; H10 1.28 1.47 4.10; C11 -1.20 0.48 4.35; H12 -1.20 0.35 5.45; H13 -2.11 0.05 3.93; H14 -1.17 1.55 4.11; H15 -0.01 1.88 1.69; H16 1.64 -0.96 1.65; H17 -1.65 -0.95 1.64; Rh(s) 1.42 -0.80 0.04; Rh(s) 0.00 1.65 0.05; Rh(s) -1.41 -0.79 0.03; Cl(l) 0.01 -4.50 1.91; Cl(l) -3.48 -4.22 1.99; Cl(l) -1.90 5.10 1.99"}}, "doubts": ["Some of these results are doubtful; see the notes after them."], "notes_on_the_results": {"doubts": ["In rev-vdW-DF2 3 of 5 starts of AlH3(N(CH3)3)* didn't stay as they were. The lowest of those became AlH2(N(CH3)3)* + H*, 0.61 eV below the given state, which may be short-lived.", "On PET-MAD 12 of 56 starts of AlH3(N(CH3)3)* broke up, so it may split where it reaches the slab, as most of those starts put it in a ready hole in the layer. Its state is only the lowest that stayed whole.", "On PET-MAD 73 of 112 starts of AlH3(N(CH3)3)* on the clean face broke up, so it may split as it lands. Its state is only the lowest that stayed whole.", "On a rigid slab the saddle has no imaginary mode, so its lowest one is left out of the rates."]}, "run_times": ["a search for a fragment's layers with the learned potential PET-MAD (80 atoms): 1,320 s on 16 vCPUs (AMD EPYC).", "anneals by molecular dynamics, and relaxations with a learned potential, and not DFT (70 atoms): 82 s on one shared H100.", "relaxations with a learned potential, and not DFT (70 atoms): 1 s on one shared H100.", "rev-vdW-DF2 relaxation of a slab in our DFT code, 4 runs (70 atoms): 43 to 54 s each on 16 vCPUs (AMD EPYC).", "rev-vdW-DF2 single point on a slab in our DFT code, with a search for lower electronic states, 4 runs (70 to 87 atoms): 23 to 475 s each on 16 vCPUs (AMD EPYC).", "a search for a fragment's poses with the learned potential PET-MAD (81 atoms): 1,325 s on 16 vCPUs (AMD EPYC).", "a search for a step's saddles with the learned potential PET-MAD, 2 runs (81 to 87 atoms): 623 to 2,444 s each on 16 vCPUs (AMD EPYC, Intel Xeon).", "a search for a fragment's poses among spectators with the learned potential PET-MAD (87 atoms): 1,614 s on 16 vCPUs (Intel Xeon).", "rev-vdW-DF2 search for a saddle and its ends in our DFT code, with the learned potential PET-MAD choosing the steps (87 atoms): 3,687 s on 16 vCPUs (Intel Xeon).", "r²SCAN+rVV10 single point on a slab in our DFT code, with a search for lower electronic states, 2 runs (70 to 87 atoms): 138 to 517 s each on 16 vCPUs (AMD EPYC, Intel Xeon).", "optB88-vdW single point on a slab in our DFT code, with a search for lower electronic states, 2 runs (70 to 87 atoms): 42 to 127 s each on 16 vCPUs (AMD EPYC, Intel Xeon).", "RPBE single point on a slab in our DFT code, with a search for lower electronic states, 2 runs (70 to 87 atoms): 34 to 62 s each on 16 vCPUs (AMD EPYC, Intel Xeon).", "rev-vdW-DF2 force constants of an adsorbate by finite differences in our DFT code, 3 runs (87 atoms): 472 to 713 s each on 16 vCPUs (AMD EPYC)."]}